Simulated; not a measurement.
{"reaction": "[Cu(C₂H₄N₄)(H₂O)₅]²⁺ + e⁻ ⇌ [Cu(C₂H₄N₄)(H₂O)₂]⁺ + 3 H₂O", "what": "Reduction of Cu(II) with 1 × 3-amino-1,2,4-triazole, at a net charge of +2, to Cu(I), with no proton", "ligand": {"name": "3-amino-1,2,4-triazole", "as_a_neutral_molecule": "C₂H₄N₄", "SMILES_without_its_movable_protons,_and_with_its_donors_numbered": "c1[n:3]c(N)[n-:1][n:2]1"}, "about": "An equilibrium in water at 25 °C and infinite dilution, of the sort that decides what wet etches, cleans and polishes dissolve and keep in solution. A complex here has one central atom, and is given in its lowest form found, with whatever number of bound waters that has. Ions and ligands are crossed to fill series, so many of these species would really precipitate, polymerise or react further, or form too slowly to be seen, and none of that is considered.", "series": ["Reduction of M(II) with 1 × 3-amino-1,2,4-triazole, at a net charge of +2, to M(I), with no proton", "Reduction of Cu(II) with 1 × L, at a net charge of +2, to Cu(I), with no proton", "Reduction of Cu(II) with n × 3-amino-1,2,4-triazole, at a net charge of +2, to Cu(I), with no proton", "Reduction of Cu(II) with 1 × 3-amino-1,2,4-triazole, at a net charge of q, to Cu(I), with no proton"], "method": {"solvent": "There are two models of the water, both inside a continuum. The fuller one gives each solute 12 explicit outer waters, beyond any that are bound to its centre. The other has no outer waters. The continuum has no hydrogen bonds, and hydrates small or highly charged ions too weakly, so without outer waters a reaction that neutralises charge is often too favourable by many powers of ten.", "structures": "The learned potential OrbMol-v2, with a cheap continuum and corrections from DFT, searched the number of bound waters, the donors, the protons' places, the shape and the conformation. The lowest forms were then relaxed in B3LYP-D4 by PySCF, in C-PCM water with SMD's radii, with def2-SVP on H to F, def2-TZVP on heavier atoms (less the main groups' f functions), and diffuse functions on N, chalcogens and halogens. They were ranked by their free energy in ωB97M-V, the main method, less 8 kJ/mol for each bound water, which is our estimate of its gain from outer waters. The lowest was given outer waters, as were any close second and any likely form with one or two more bound waters, which may last only among outer ones. The lowest of those was then taken, by that method and the potential's vibrations, or by DFT's own where those were in doubt. It's used in every method. The model with no outer waters uses the form from which that cluster was begun, which needn't be its own lowest. Except under its clusters, a species is described below as it is with no outer waters.", "outer_waters": "The learned potential searched about 250 arrangements of the outer waters on that form, and B3LYP-D4 relaxed the whole of the likeliest cluster in which the solute keeps its protons and ligands. Its vibrations are from one-sided differences of DFT's forces, less the potential's estimate of their anharmonic error. A solute X has the chemical potential of X(H₂O)₁₂, less that of (H₂O)₁₂ at a twelfth of the liquid's concentration. One minimum so stands for the liquid's many arrangements. Bound waters may come off as it relaxes, which leaves more than 12 outer ones, and those further ones are subtracted at water's own chemical potential. The solute's conformation isn't searched again among the waters, so it may keep an inner hydrogen bond that they would really open. A free ligand, or an ion with only water's ligands, usually has the mean of two or three independent searches. Any CCSD(T) value with outer waters is ωB97M-V's, plus what CCSD(T) changes in the reaction without them, in which each proton is for this counted as H₃O⁺ less H₂O. There is none if a species has another form among the waters.", "free_energies": "All methods share the terms for nuclear motion: a rigid rotor with B3LYP-D4's unscaled harmonic vibrations, from differences of its forces, with Grimme's free-rotor entropy for modes under about 100 cm⁻¹. Small imaginary wavenumbers, which waters' nearly free turns often give, count as real. The terms include the spin's multiplicity and the symmetry number, which for a complex and its clusters is that of its donors on the nearest ideal polyhedron, halved if it's chiral and its ligand isn't. A linear complex has the whole molecule's, if that is larger. Other forms, conformers and orbital degeneracy aren't counted. Solutes are at 1 mol/L, and water is the pure liquid.", "energies": "Final energies are single points by PySCF, in the def2-TZVPD basis with density fitting, in SMD's continuum of water at 25 °C, with SMD18's radii for Br and I and at least 2 Å for each metal. Elements past Kr have def2's scalar-relativistic core potentials, and there is no other relativity, no spin–orbit coupling and no counterpoise correction. The second continuum is C-PCM, with 1.2 times the van der Waals radii (1.32 Å for H, and at least 2.4 Å for metals) and no surface tensions. The values in a vacuum are on the same structures. There most ions with two or more negative charges don't bind their last electrons, which only the basis holds in. Open shells are unrestricted. Several fillings of the centre's open shell were tried where its levels lie close.", "water": "With outer waters, a water molecule's chemical potential is the step from (H₂O)₁₂ to (H₂O)₁₃, by the means of about 16 searches of each. Without them, it's that of one molecule in the continuum, at 55.34 mol/L.", "protons": "With outer waters, the proton's chemical potential is calculated, as the step from (H₂O)₁₂ to H⁺(H₂O)₁₂. Without them it isn't calculated: its hydration free energy is −1112.5 kJ/mol, which Tissandier and colleagues derived from measurements (as given by Kelly, Cramer and Truhlar, J. Phys. Chem. B 111, 408).", "electrons": "The electron is at the standard hydrogen electrode, with H₂ gas at 1 bar calculated in the same method.", "properties": "Charges, spins and Wiberg's bond orders are of ωB97M-V's orbitals in SMD, in intrinsic atomic orbitals that are built on the free atoms' Hartree–Fock orbitals. The frontier levels are that calculation's too, where the lowest empty one is often a diffuse state, and the dipole is about the centre of mass.", "tests": "Of 464 species that were searched again with twice the starts, 13 came out over 14 kJ/mol lower with outer waters, which is 2.5 powers of ten in a constant, and 13 as much higher. The largest fall was 25 kJ/mol. Of 925 searches of outer waters on ions that had several, 1 ended over 25 kJ/mol above their middle one, or the lower of two. Such a stray is left out, but wouldn't be noticed in a complex with a ligand, which nearly always has only one. In 189 reactions with no outer waters, ωB97M-V/def2-QZVPPD was 2.9 kJ/mol from the main method on average (4.2% of their free energies' mean size). In 189 reactions with no outer waters, ωB97M-V by Psi4 was 0.9 kJ/mol from the main method on average (1.3% of their free energies' mean size).", "runs": "The runs below include those on rival forms, whose warnings needn't apply to the forms that are used."}, "doubts": ["Some of these results are doubtful; see the notes after them."], "free_energy's_parts_kJ_per_mol, with H₂ as the reductant": {"ωB97M-V energy in a vacuum": 636.2, "ωB97M-V SMD solvation": 507.0, "the protons' cited hydration": -1112.5, "B3LYP-D4 nuclear motion, with spin and symmetry": -109.6, "total with no outer waters": -78.9, "ωB97M-V change to the model with outer waters": 54.4, "total with 12 outer waters": -24.5}, "species": [{"species": "[Cu(C₂H₄N₄)(H₂O)₅]²⁺", "spin": "doublet", "spins_tried": ["doublet"], "ωB97M-V_⟨S²⟩": 0.751, "coordination_number": 6, "shape": "octahedral", "opposite_each_other": ["H₂O and H₂O", "H₂O and H₂O", "H₂O and ring N (like atom 3) of C₂H₄N₄"], "bonds_to_the_centre": [{"donor": "ring N (like atom 3) of C₂H₄N₄", "B3LYP-D4_lengths_Å": [1.969], "ωB97M-V_bond_orders": [0.28]}, {"donor": "H₂O", "B3LYP-D4_lengths_Å": [2.025, 2.071, 2.072, 2.322, 2.377], "ωB97M-V_bond_orders": [0.17, 0.16, 0.15, 0.07, 0.06]}], "ωB97M-V_charges_e": {"Cu": 1.44, "C₂H₄N₄": 0.15, "H₂O, on average": 0.08}, "ωB97M-V_spin_on_the_centre": 0.78, "the_ligands'_movable_protons_are_on": {"ring N (like atom 1)": 1}, "most_positive_proton": {"on": "O", "ωB97M-V_charge_e": 0.44, "B3LYP-D4_bond_length_Å": 0.973}, "ωB97M-V_levels_eV": {"highest filled": -9.176, "lowest empty": -0.967}, "ωB97M-V_dipole_D": 14.49, "ωB97M-V_SMD_solvation_energy_kJ_per_mol": -882.3, "B3LYP-D4_zero_point_energy_kJ_per_mol": 526.7, "symmetry_number": 4, "searched": {"relaxations by the learned potential": 176, "constitutions ranked by DFT": 31, "forms that DFT began to relax": 9}, "other_forms": [{"form": "[Cu(C₂H₄N₄)(H₂O)₅]²⁺", "spin": "doublet", "shape": "octahedral", "donors": {"ring N (like atom 1) of C₂H₄N₄": 1, "H₂O": 5}, "the_ligands'_movable_protons_are_on": {"ring N (like atom 3)": 1}}, {"form": "[Cu(C₂H₄N₄)(H₂O)₄]²⁺", "spin": "doublet", "shape": "square pyramidal", "donors": {"ring N (like atom 1) of C₂H₄N₄": 1, "H₂O": 4}, "the_ligands'_movable_protons_are_on": {"ring N (like atom 3)": 1}}], "B3LYP-D4_harmonic_wavenumbers_cm⁻¹": "11i 46 58 67 76 92 102 105 112 136 140 144 155 167 176 180 192 206 211 222 290 309 310 314 350 372 386 392 409 461 475 494 530 552 582 626 648 663 664 753 763 902 983 1086 1100 1130 1238 1310 1363 1480 1559 1574 1577 1580 1581 1588 1594 1677 3285 3430 3599 3634 3732 3739 3741 3756 3764 3805 3816 3816 3837 3843", "B3LYP-D4_atoms_Å": "Cu 0.000 0.000 0.000; C 1.023 0.226 2.794; N 0.752 -0.587 1.723; C 1.077 -1.828 2.140; N 0.948 -2.967 1.441; N 1.514 -1.722 3.409; N 1.483 -0.422 3.833; H 0.865 1.301 2.776; H 1.379 -3.810 1.811; H 0.873 -2.876 0.425; O -0.907 1.944 0.888; O -0.720 0.652 -1.777; O 1.745 1.030 -0.430; O -1.800 -0.959 0.362; O 0.744 -1.893 -1.231; H 1.843 -2.470 4.018; H -0.558 2.753 0.483; H -1.868 2.003 0.768; H -0.821 -0.059 -2.433; H -1.593 1.075 -1.711; H 2.552 0.571 -0.143; H 1.860 1.191 -1.382; H -1.750 -1.706 0.982; H -2.214 -1.317 -0.441; H 1.575 -1.747 -1.709; H 0.123 -2.227 -1.898", "forms_compared_with_outer_waters": {"about": "Each is from its own search, and as DFT left it. Their free energies are by ωB97M-V and the learned potential's vibrations, and are unsure by about 10 kJ/mol. ", "forms": [{"form": "[Cu(C₂H₄N₄)(H₂O)₅]²⁺", "spin": "doublet", "shape": "octahedral", "donors": {"ring N (like atom 3) of C₂H₄N₄": 1, "H₂O": 5}, "the_ligands'_movable_protons_are_on": {"ring N (like atom 1)": 1}, "free_energy_kJ_per_mol": 0}, {"form": "[Cu(C₂H₄N₄)(H₂O)₅]²⁺", "spin": "doublet", "shape": "octahedral", "donors": {"ring N (like atom 1) of C₂H₄N₄": 1, "H₂O": 5}, "the_ligands'_movable_protons_are_on": {"ring N (like atom 3)": 1}, "free_energy_kJ_per_mol": 14}]}, "its_clusters_with_outer_waters": [{"hydrogen_bonds_given_to_the_outer_waters": 10, "hydrogen_bonds_taken_from_them": 2, "ωB97M-V_charge_on_them_e": 0.59, "B3LYP-D4_bonds_to_the_centre_Å": {"ring N (like atom 3) of C₂H₄N₄": [1.998], "H₂O": [2.003, 2.05, 2.053, 2.369, 2.484]}, "ωB97M-V_chemical_potential_less_that_with_no_outer_waters_kJ_per_mol": -20.7}], "the_first_cluster's_B3LYP-D4_atoms_Å": "Cu 0.000 0.000 0.000; C 0.867 -0.180 2.891; N 0.581 -0.830 1.722; C 0.718 -2.132 2.021; N 0.494 -3.181 1.179; N 1.065 -2.232 3.313; N 1.164 -0.992 3.877; H 0.849 0.903 2.988; H 0.980 -4.040 1.434; H 0.597 -2.929 0.186; O -0.684 2.023 1.026; O -0.638 0.840 -1.761; O 1.831 0.906 -0.175; O -1.706 -1.038 0.155; O 0.817 -1.916 -1.354; H 1.256 -3.095 3.858; H -0.442 2.761 0.446; H -1.664 2.073 1.105; H -0.744 0.124 -2.438; H -1.549 1.231 -1.661; H 2.458 0.278 -0.617; H 1.774 1.661 -0.804; H -2.219 -0.832 0.975; H -2.343 -1.006 -0.607; H 1.713 -1.625 -1.628; H 0.243 -1.868 -2.145; O -4.441 -2.883 1.711; H -3.636 -3.443 1.550; H -4.989 -3.376 2.341; O -1.126 -1.351 -3.285; H -1.188 -1.366 -4.252; H -2.049 -1.388 -2.940; O -3.226 -0.565 2.351; H -3.759 -1.397 2.253; H -2.775 -0.626 3.206; O -3.438 1.883 1.198; H -3.507 1.017 1.668; H -3.992 2.510 1.686; O 3.288 -0.759 -1.752; H 4.173 -1.122 -1.594; H 3.364 -0.148 -2.531; O -3.176 1.715 -1.502; H -3.492 2.507 -1.963; H -3.368 1.853 -0.542; O -5.573 -2.207 -0.712; H -5.880 -3.014 -1.152; H -5.211 -2.508 0.157; O -2.205 -4.301 1.148; H -2.093 -5.128 1.641; H -1.330 -3.854 1.202; O -3.443 -1.001 -1.902; H -3.591 -0.031 -1.880; H -4.257 -1.434 -1.539; O 1.386 2.580 -2.316; H 1.175 3.522 -2.402; H 0.527 2.098 -2.284; O 3.251 1.104 -3.718; H 2.873 0.811 -4.561; H 2.568 1.694 -3.320; O 1.582 -4.545 4.817; H 2.314 -5.084 4.477; H 0.830 -5.157 4.865"}, {"species": "[Cu(C₂H₄N₄)(H₂O)₂]⁺", "spin": "singlet", "coordination_number": 3, "shape": "T-shaped", "opposite_each_other": ["H₂O and ring N (like atom 3) of C₂H₄N₄"], "bonds_to_the_centre": [{"donor": "ring N (like atom 3) of C₂H₄N₄", "B3LYP-D4_lengths_Å": [1.906], "ωB97M-V_bond_orders": [0.28]}, {"donor": "H₂O", "B3LYP-D4_lengths_Å": [1.966, 2.388], "ωB97M-V_bond_orders": [0.17, 0.05]}], "ωB97M-V_charges_e": {"Cu": 0.72, "C₂H₄N₄": 0.12, "H₂O, on average": 0.08}, "the_ligands'_movable_protons_are_on": {"ring N (like atom 1)": 1}, "most_positive_proton": {"on": "O", "ωB97M-V_charge_e": 0.442, "B3LYP-D4_bond_length_Å": 0.971}, "ωB97M-V_levels_eV": {"highest filled": -8.922, "lowest empty": 0.531}, "ωB97M-V_dipole_D": 9.4, "ωB97M-V_SMD_solvation_energy_kJ_per_mol": -282.9, "B3LYP-D4_zero_point_energy_kJ_per_mol": 331.5, "symmetry_number": 1, "searched": {"relaxations by the learned potential": 176, "constitutions ranked by DFT": 32, "forms that DFT began to relax": 9}, "other_forms": [{"form": "[Cu(C₂H₄N₄)(H₂O)]⁺", "spin": "singlet", "shape": "linear", "donors": {"ring N (like atom 3) of C₂H₄N₄": 1, "H₂O": 1}, "the_ligands'_movable_protons_are_on": {"ring N (like atom 1)": 1}}, {"form": "[Cu(C₂H₄N₄)(H₂O)₂]⁺", "spin": "singlet", "shape": "T-shaped", "donors": {"ring N (like atom 3) of C₂H₄N₄": 1, "H₂O": 2}, "the_ligands'_movable_protons_are_on": {"ring N (like atom 2)": 1}}], "B3LYP-D4_harmonic_wavenumbers_cm⁻¹": "34 69 86 119 138 155 160 184 191 248 282 286 304 344 402 429 458 532 580 625 645 756 760 899 984 1072 1098 1123 1237 1307 1355 1469 1557 1580 1583 1586 1676 3271 3434 3602 3648 3747 3758 3816 3837", "B3LYP-D4_atoms_Å": "Cu 0.000 0.000 0.000; C -0.883 -0.562 -2.767; N -0.081 0.137 -1.899; C 0.661 0.933 -2.698; N 1.574 1.831 -2.298; N 0.292 0.693 -3.972; N -0.690 -0.258 -4.025; H -1.611 -1.301 -2.437; H 2.181 2.267 -2.985; H 1.860 1.822 -1.316; O -0.256 -0.502 1.884; O 1.841 1.407 0.580; H 0.658 1.124 -4.818; H -0.056 0.203 2.522; H -1.131 -0.844 2.133; H 1.625 2.093 1.232; H 2.563 0.899 0.984", "forms_compared_with_outer_waters": {"about": "Each is from its own search, and as DFT left it. Their free energies are by ωB97M-V and the learned potential's vibrations, and are unsure by about 10 kJ/mol. ", "forms": [{"form": "[Cu(C₂H₄N₄)(H₂O)₂]⁺", "spin": "singlet", "shape": "T-shaped", "donors": {"ring N (like atom 3) of C₂H₄N₄": 1, "H₂O": 2}, "the_ligands'_movable_protons_are_on": {"ring N (like atom 1)": 1}, "free_energy_kJ_per_mol": 0}, {"form": "[Cu(C₂H₄N₄)(H₂O)₂]⁺", "spin": "singlet", "shape": "T-shaped", "donors": {"ring N (like atom 3) of C₂H₄N₄": 1, "H₂O": 2}, "the_ligands'_movable_protons_are_on": {"ring N (like atom 2)": 1}, "free_energy_kJ_per_mol": 7}]}, "its_clusters_with_outer_waters": [{"hydrogen_bonds_given_to_the_outer_waters": 7, "hydrogen_bonds_taken_from_them": 2, "ωB97M-V_charge_on_them_e": 0.3, "B3LYP-D4_bonds_to_the_centre_Å": {"ring N (like atom 3) of C₂H₄N₄": [1.937], "H₂O": [2.003, 2.349]}, "ωB97M-V_chemical_potential_less_that_with_no_outer_waters_kJ_per_mol": -0.5}], "the_first_cluster's_B3LYP-D4_atoms_Å": "Cu 0.000 0.000 0.000; C 0.332 -1.376 -2.645; N 0.415 -0.244 -1.876; C 0.826 0.704 -2.738; N 0.988 2.024 -2.437; N 0.974 0.146 -3.949; N 0.662 -1.182 -3.900; H 0.026 -2.343 -2.250; H 1.603 2.540 -3.074; H 1.202 2.181 -1.445; O -0.058 -0.661 1.890; O 1.482 2.094 0.481; H 1.321 0.596 -4.820; H -0.388 0.011 2.532; H -0.754 -1.366 1.924; H 0.846 2.504 1.109; H 2.084 1.521 1.011; O -1.787 1.517 0.142; H -1.424 2.219 0.726; H -1.896 1.942 -0.743; O -1.835 2.684 -2.349; H -2.045 3.630 -2.338; H -0.860 2.638 -2.477; O -1.402 1.077 3.573; H -2.258 0.801 3.168; H -1.486 0.934 4.527; O 3.616 3.690 -0.150; H 3.413 4.626 -0.295; H 2.756 3.245 0.057; O 3.590 -0.414 -0.948; H 3.550 -0.142 -0.001; H 2.665 -0.596 -1.179; O 2.134 1.467 -6.127; H 1.530 2.010 -6.655; H 2.585 2.100 -5.514; O -0.532 3.123 2.035; H -0.836 2.524 2.759; H -0.712 4.030 2.324; O 3.424 0.554 1.642; H 4.144 1.214 1.811; H 3.358 0.001 2.435; O -2.246 -2.278 1.979; H -2.405 -2.783 1.167; H -2.807 -1.470 1.895; O -3.401 0.222 1.885; H -4.337 0.468 1.858; H -2.961 0.708 1.141; O 5.202 2.606 1.823; H 4.727 3.107 1.117; H 6.074 2.407 1.449; O 4.567 1.937 -2.108; H 4.198 1.087 -1.770; H 4.293 2.600 -1.437; O 3.219 3.037 -4.186; H 3.773 2.606 -3.482; H 3.643 3.888 -4.373"}], "notes_on_the_results": {"doubts": ["[Cu(C₂H₄N₄)(H₂O)₂]⁺: In a cluster with outer waters: It has an imaginary wavenumber of 101i cm⁻¹, which was counted as real, so it may not be a minimum."]}, "run_times": ["a search by a learned potential (OrbMol-v2, with a cheap continuum), with single points and forces by B3LYP-D4 in C-PCM water in PySCF, 2 runs (20 to 26 atoms): 742 to 1,631 s each on 8 vCPUs (AMD EPYC, Intel Xeon).", "relaxation of the likeliest forms by B3LYP-D4 in C-PCM water, in PySCF, 2 runs (26 atoms): 155 to 1,085 s each on 16 vCPUs (AMD EPYC, Intel Xeon).", "a search by a learned potential (OrbMol-v2, with a cheap continuum), with single points by B3LYP-D4 in C-PCM water in PySCF (3 atoms): 18 s on 8 vCPUs (AMD EPYC).", "relaxation of the likeliest forms by B3LYP-D4 in C-PCM water, in PySCF (3 atoms): 17 s on 4 vCPUs (AMD EPYC).", "vibrations by B3LYP-D4 in C-PCM water, in PySCF, 2 runs (2 to 3 atoms): 5 to 7 s each on 4 vCPUs (AMD EPYC).", "def2-TZVPD single points in PySCF, in four functionals in SMD water, and in ωB97M-V also in C-PCM and a vacuum, 11 runs (2 to 26 atoms): 5 to 1,999 s each on 4 vCPUs (AMD EPYC, Intel Xeon).", "vibrations by B3LYP-D4 in C-PCM water, in PySCF, 7 runs (14 to 26 atoms): 167 to 1,467 s each on 16 vCPUs (AMD EPYC, Intel Xeon).", "a search of outer waters by a learned potential (OrbMol-v2, with a cheap continuum), 5 runs (53 to 62 atoms): 824 to 1,272 s each on 32 vCPUs (AMD EPYC, Intel Xeon).", "relaxation with outer waters by B3LYP-D4 in C-PCM water, in PySCF, 2 runs (62 atoms): 1,391 to 1,408 s each on 32 vCPUs (Intel Xeon).", "def2-TZVPD single points in PySCF, in three functionals in SMD water, 3 runs (56 to 62 atoms): 863 to 1,467 s each on 32 vCPUs (AMD EPYC, Intel Xeon).", "vibrations with outer waters by B3LYP-D4 in C-PCM water, in PySCF, 7 runs (56 to 62 atoms): 2,371 to 3,337 s each on 32 vCPUs (AMD EPYC, Intel Xeon).", "relaxation of the likeliest forms by B3LYP-D4 in C-PCM water, in PySCF (20 atoms): 474 s on 8 vCPUs (AMD EPYC).", "a search for forms with more bound waters by a learned potential (OrbMol-v2, with a cheap continuum), with single points by B3LYP-D4 in C-PCM water in PySCF (20 atoms): 86 s on 8 vCPUs (AMD EPYC).", "relaxation with outer waters by B3LYP-D4 in C-PCM water, in PySCF, 3 runs (53 to 56 atoms): 1,061 to 1,392 s each on 16 vCPUs (AMD EPYC).", "def2-TZVPD single points in PySCF, in three functionals in SMD water, 2 runs (53 atoms): 1,142 to 1,394 s each on 16 vCPUs (AMD EPYC).", "relaxation by B3LYP-D4 in C-PCM water, in PySCF (2 atoms): 17 s on 4 vCPUs (AMD EPYC)."]}